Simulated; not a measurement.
{"formula": "ZrPdSn", "space_group": "F-43m", "property": "orbital make-up of the electronic states", "method": {"name": "r²SCAN, with Löwdin's projections of the states", "program": "our DFT code", "known_error": "In our tests on 61 crystals, our DFT code and VASP agreed within 0.05 eV on a centre and 1 point on a share nine times in ten, but another choice of orbitals often changes a share by 10 to 60% of itself, and typically moves a centre by 0.1 eV, or by 0.3 for an early metal's d and 0.7 for a metal's p."}, "notes": ["Our DFT code projects the states on free atoms' orbitals, made orthogonal by Löwdin's method, and our own script averages over energy, so counts and shares are approximate.", "A shell's centre is the mean energy of the middle 80% of its filled states, over all its element's atoms, and its marks are the means around their 10% and 90% points. Its count includes its share of the bonds, so a formally empty shell has one too.", "Energies are from the valence-band top, and states are counted down to −12 eV, or −17 for Zr 4d, Sn 5s and Sn 5p. A shell may have gaps between its marks, so its centre is a mean and needn't be a level. Weight in a distant band can pull a mark far out, and the centre too.", "The shares of the highest filled and the lowest empty state are means over any states that are degenerate with them. Those within 0.3 eV can differ, since a flatter band nearby can outweigh that state.", "The rest of the states lies in shells that aren't named, such as most elements' outer s, or in no orbital, as between the atoms. Most metals' empty p shells aren't projected on, so their neighbours' counts and shares take in part of that weight.", "These states are calculated without spin–orbit coupling, which would split Sn 5p.", "The remaining notes are on the crystal's structure and ground state.", "In an intermetallic compound, boride, carbide or silicide of a transition metal, the gap in r²SCAN can be too wide as well as too narrow."], "caution": "The crystal's structure or ground state is in some doubt; see the notes after the results.", "structure": {"cell": {"a": 6.357}, "sites": [["Zr", "4a", 0, 0, 0], ["Pd", "4c", 0.25, 0.25, 0.25], ["Sn", "4b", 0.5, 0.5, 0.5]], "relaxed_in": "r²SCAN", "starting_structure": "a calculated one from the Materials Project"}, "values": {"filled_shells": {"Zr 4d": {"electrons_per_atom": 2.9, "centre_eV": -2.04, "lower_mark_eV": -5.4, "upper_mark_eV": -0.5}, "Pd 4d": {"electrons_per_atom": 9.2, "centre_eV": -3.88, "lower_mark_eV": -4.7, "upper_mark_eV": -2.7}, "Sn 5s": {"electrons_per_atom": 1.4, "centre_eV": -7.55, "lower_mark_eV": -8.6, "upper_mark_eV": -3.0}, "Sn 5p": {"electrons_per_atom": 3.1, "centre_eV": -2.39, "lower_mark_eV": -4.7, "upper_mark_eV": -0.7}}, "shares_within_0.3_eV_of_the_valence_band_top_percent": {"Zr 4d": 79, "Sn 5p": 14, "Pd 4d": 2, "the rest": 5}, "shares_within_0.3_eV_of_the_conduction_band_bottom_percent": {"Zr 4d": 58, "Sn 5p": 20, "Pd 4d": 19, "the rest": 3}, "shares_of_the_highest_filled_state_percent": {"Zr 4d": 89, "Sn 5p": 5, "Pd 4d": 1, "the rest": 6}, "shares_of_the_lowest_empty_state_percent": {"Zr 4d": 56, "Pd 4d": 21, "Sn 5p": 20, "the rest": 2}}, "ground_state": {"method": "r²SCAN", "program": "our DFT code", "energy_above_hull_meV_per_atom": 0, "magnetic_order": "none"}, "notes_on_the_results": {"notes": ["The remaining notes are on the crystal's structure and ground state.", "Learned potentials relaxed some other structures of this formula and put them higher, and DFT didn't calculate them, so one may still be lower."]}, "run_times": {"this_property": ["Our DFT code, r²SCAN single point with density of states (3 atoms, 8×8×8 k-mesh, 15×15×15 k-mesh for the density of states): 9 s on 4 vCPUs (AMD EPYC)."]}}